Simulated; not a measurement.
{"formula": "SrTiRuO6", "space_group": "P2", "property": "phonon spectrum", "method": {"name": "harmonic phonons by finite displacements in r²SCAN", "program": "Our DFT code for the forces and phonopy 4.13 for the interpolation, with our own scripts for the force constants and sums", "known_error": "In our tests of r²SCAN, 11 of 136 crystals with a measured structure had an imaginary mode, and in 7 crystals whose lowest mode was at 20i to 73i cm⁻¹, VASP's lay within 9 cm⁻¹ of it."}, "notes": ["The force constants are from frozen waves at 8 distinct wavevectors, on a superlattice that is at least 10 Å across.", "The electrons are smeared by 0.15 eV, which weakens any anomaly that comes from the Fermi surface.", "The zone's boundary is listed only where a wave doubles the cell.", "The k-points can move a metal's low modes far: in our tests a denser mesh raised one by half in one metal, and made a large imaginary one real in another.", "The spectrum is that of this magnetic state, and weak moments that the real metal lacks could hide an instability.", "The dispersion's lines are in the reciprocal axes of the conventional cell, and run from Γ up to the wave that doubles the primitive cell. A point with * is interpolated, which is least sure for the lowest branches, and can make a real mode imaginary.", "A negative frequency is an imaginary one.", "Wavevectors q are in the reciprocal axes of the conventional cell.", "The remaining notes are on the crystal's structure and ground state.", "Without a U, r²SCAN can turn an insulating oxide or halide with moments into a metal.", "r²SCAN can give a metal moments that are too large, or that the real one lacks, and can choose the wrong order."], "caution": "Some of these results are doubtful; see the notes after them.", "structure": {"cell": {"a": 5.117, "b": 8.967, "c": 5.34, "beta": 90.66}, "sites": [["Sr", "1a", 0, 0, 0], ["Sr", "1c", 0.5, 0.4799, 0], ["Ti", "1b", 0, 0.3413, 0.5], ["Ti", "1d", 0.5, 0.8119, 0.5], ["Ru", "1b", 0, 0.6648, 0.5], ["Ru", "1d", 0.5, 0.1499, 0.5], ["O", "2e", 0.1265, 0.4976, 0.3009], ["O", "2e", 0.1769, 0.8094, 0.3031], ["O", "2e", 0.2158, 0.1872, 0.2936], ["O", "2e", 0.2998, 0.2917, 0.704], ["O", "2e", 0.3159, 0.6785, 0.7043], ["O", "2e", 0.3799, 0.994, 0.6981]], "relaxed_in": "r²SCAN", "starting_structure": "a calculated one from the Alexandria database"}, "values": {"has_imaginary_modes": true, "most_imaginary_frequency_cm-1": -136, "most_imaginary_at": "q = (1/2, 0, 1/2)", "highest_frequency_cm-1": 733, "optical_frequencies_at_gamma_cm-1": [-19, 46, 74, 78, 95, 116, 120, 124, 130, 145, 160, 161, 177, 182, 198, 213, 221, 238, 242, 247, 278, 282, 287, 304, 307, 321, 340, 368, 374, 412, 430, 438, 440, 459, 463, 478, 481, 511, 515, 549, 565, 579, 621, 624, 639, 643, 650, 661, 682, 716, 731], "frequencies_at_zone_boundary_cm-1": {"q = (1/2, 0, 1/2)": [-136, -25, 50, 66, 76, 81, 94, 109, 111, 120, 135, 138, 147, 157, 171, 178, 192, 195, 213, 213, 230, 234, 257, 265, 267, 277, 277, 296, 333, 353, 362, 399, 400, 433, 436, 464, 469, 476, 481, 499, 529, 537, 570, 573, 597, 620, 622, 626, 636, 643, 656, 662, 707, 709], "q = (1/2, 0, 0)": [-136, -18, 67, 78, 79, 86, 91, 96, 106, 124, 132, 135, 145, 171, 174, 177, 197, 200, 214, 218, 236, 237, 261, 265, 267, 274, 280, 296, 326, 351, 362, 396, 398, 433, 438, 460, 469, 470, 483, 493, 519, 528, 565, 567, 579, 598, 629, 631, 644, 650, 668, 675, 713, 723], "q = (1/2, 1/2, 0)": [-134, -29, 47, 64, 75, 81, 89, 105, 124, 128, 130, 140, 143, 156, 171, 186, 199, 205, 206, 213, 241, 247, 254, 258, 265, 272, 284, 320, 327, 340, 375, 391, 409, 423, 440, 447, 468, 474, 489, 494, 519, 528, 567, 567, 580, 595, 632, 633, 640, 646, 669, 672, 715, 726], "q = (1/2, 1/2, 1/2)": [-133, 6, 29, 41, 64, 89, 103, 109, 120, 122, 127, 135, 151, 162, 166, 182, 186, 197, 201, 211, 242, 243, 249, 254, 266, 272, 285, 328, 333, 340, 374, 397, 409, 422, 439, 449, 469, 484, 490, 496, 522, 526, 582, 582, 597, 611, 630, 634, 634, 643, 649, 652, 708, 710], "q = (0, 0, 1/2)": [-32, 48, 58, 68, 74, 98, 101, 104, 105, 111, 120, 130, 139, 140, 159, 177, 177, 192, 198, 206, 242, 243, 246, 269, 285, 286, 305, 308, 321, 346, 370, 376, 417, 434, 439, 442, 463, 464, 480, 484, 512, 533, 538, 595, 605, 609, 624, 632, 634, 637, 659, 704, 707, 716], "q = (0, 1/2, 0)": [-16, 23, 34, 63, 70, 71, 91, 98, 106, 116, 117, 127, 134, 139, 176, 182, 197, 207, 209, 219, 223, 246, 250, 256, 268, 290, 308, 315, 319, 343, 378, 380, 410, 431, 434, 443, 461, 469, 474, 488, 506, 528, 542, 545, 594, 618, 624, 634, 642, 658, 660, 678, 713, 733], "q = (0, 1/2, 1/2)": [28, 46, 61, 68, 72, 80, 91, 97, 108, 116, 117, 128, 140, 161, 166, 170, 189, 190, 206, 208, 230, 242, 247, 256, 271, 283, 311, 317, 320, 350, 378, 380, 415, 436, 437, 442, 463, 472, 480, 481, 506, 538, 545, 558, 609, 623, 627, 634, 636, 643, 672, 697, 705, 706]}, "dispersion_cm-1": {"(ζ, 0, 0)": {"ζ = 0": [-19, 0, 0, 0, 46, 74, 78, 95, 116, 120, 124, 130, 145, 160, 161, 177, 182, 198, 213, 221, 238, 242, 247, 278, 282, 287, 304, 307, 321, 340, 368, 374, 412, 430, 438, 440, 459, 463, 478, 481, 511, 515, 549, 565, 579, 621, 624, 639, 643, 650, 661, 682, 716, 731], "ζ = 1/4*": [-61, 42, 50, 70, 77, 85, 88, 96, 105, 110, 122, 130, 141, 156, 177, 183, 195, 204, 213, 217, 226, 235, 250, 261, 277, 279, 295, 310, 318, 346, 358, 394, 405, 423, 441, 459, 459, 467, 476, 485, 510, 527, 558, 569, 572, 613, 627, 634, 643, 651, 665, 678, 717, 726], "ζ = 1/2": [-136, -18, 67, 78, 79, 86, 91, 96, 106, 124, 132, 135, 145, 171, 174, 177, 197, 200, 214, 218, 236, 237, 261, 265, 267, 274, 280, 296, 326, 351, 362, 396, 398, 433, 438, 460, 469, 470, 483, 493, 519, 528, 565, 567, 579, 598, 629, 631, 644, 650, 668, 675, 713, 723]}, "(0, ζ, 0)": {"ζ = 0": [-19, 0, 0, 0, 46, 74, 78, 95, 116, 120, 124, 130, 145, 160, 161, 177, 182, 198, 213, 221, 238, 242, 247, 278, 282, 287, 304, 307, 321, 340, 368, 374, 412, 430, 438, 440, 459, 463, 478, 481, 511, 515, 549, 565, 579, 621, 624, 639, 643, 650, 661, 682, 716, 731], "ζ = 1/6*": [-20, 15, 23, 40, 43, 70, 82, 96, 113, 119, 120, 129, 146, 158, 160, 181, 185, 199, 212, 220, 236, 242, 247, 271, 278, 288, 305, 311, 321, 341, 371, 375, 411, 430, 438, 439, 461, 464, 478, 483, 509, 517, 548, 560, 584, 620, 624, 637, 643, 652, 661, 681, 715, 732], "ζ = 1/4*": [-19, 20, 34, 41, 59, 67, 85, 95, 108, 118, 118, 128, 144, 154, 165, 181, 191, 200, 210, 220, 233, 243, 247, 266, 275, 288, 306, 313, 320, 341, 374, 376, 411, 431, 437, 440, 461, 465, 477, 485, 508, 520, 546, 555, 588, 619, 624, 636, 642, 654, 661, 680, 715, 732], "ζ = 1/2": [-16, 23, 34, 63, 70, 71, 91, 98, 106, 116, 117, 127, 134, 139, 176, 182, 197, 207, 209, 219, 223, 246, 250, 256, 268, 290, 308, 315, 319, 343, 378, 380, 410, 431, 434, 443, 461, 469, 474, 488, 506, 528, 542, 545, 594, 618, 624, 634, 642, 658, 660, 678, 713, 733]}, "(0, 0, ζ)": {"ζ = 0": [-19, 0, 0, 0, 46, 74, 78, 95, 116, 120, 124, 130, 145, 160, 161, 177, 182, 198, 213, 221, 238, 242, 247, 278, 282, 287, 304, 307, 321, 340, 368, 374, 412, 430, 438, 440, 459, 463, 478, 481, 511, 515, 549, 565, 579, 621, 624, 639, 643, 650, 661, 682, 716, 731], "ζ = 1/4*": [-13, 40, 43, 51, 57, 78, 85, 99, 112, 117, 124, 133, 141, 147, 160, 176, 183, 193, 206, 214, 240, 241, 248, 274, 282, 287, 304, 308, 321, 343, 369, 376, 414, 432, 438, 441, 461, 464, 481, 482, 511, 524, 542, 583, 586, 616, 624, 633, 640, 645, 660, 696, 712, 723], "ζ = 1/2": [-32, 48, 58, 68, 74, 98, 101, 104, 105, 111, 120, 130, 139, 140, 159, 177, 177, 192, 198, 206, 242, 243, 246, 269, 285, 286, 305, 308, 321, 346, 370, 376, 417, 434, 439, 442, 463, 464, 480, 484, 512, 533, 538, 595, 605, 609, 624, 632, 634, 637, 659, 704, 707, 716]}}, "density_of_states": {"bin_width_cm-1": 40, "percent_of_modes": [1, 7, 9, 7, 7, 7, 7, 5, 4, 4, 5, 7, 5, 4, 4, 7, 5, 4, 1], "percent_imaginary": 2.0}, "mean_frequency_cm-1": null, "zero_point_energy_meV_per_atom": null, "vibrational_entropy_J_per_K_mol_atoms": null, "isochoric_heat_capacity_J_per_K_mol_atoms": null}, "ground_state": {"method": "r²SCAN", "program": "our DFT code", "energy_above_hull_meV_per_atom": 72, "magnetic_order": "ferromagnetic", "kind_of_order_is_decided_in_this_method": false}, "notes_on_the_results": {"notes": ["The imaginary modes weren't calculated again with more k-points, although too few can make one where the bands are steep.", "There are imaginary modes at 7 of the 8 wavevectors that were calculated. The lowest calculated mode is 136i cm⁻¹ at q = (1/2, 0, 1/2). It has 56% of its kinetic energy on Ti, 30% on O and 13% on Ru. Ti moves furthest. So in r²SCAN the crystal would distort at 0 K, but that functional can invent such a mode in a magnetic metal. In our test it gave a stable ferromagnet (hcp Co) a mode of about 250i cm⁻¹ in two codes, where PBEsol has a real one at 266 cm⁻¹.", "The sums over the modes don't count as values, since they need every mode to be real. With every imaginary mode, which is 2.0% of all, taken as a real one of the same size, the sums over the zone give a mean frequency of 341 cm⁻¹, a zero-point energy of 63.4 meV per atom, and at 298 K an entropy of 22.2 and a heat capacity of 19.3 J/(K·mol of atoms). The lowest gap in the spectrum runs from 333 to 340 cm⁻¹.", "It's calculated as a metal, without LO–TO splitting, so if the real crystal has a gap, the top of each band of modes may be too low.", "The forces are those of its calculated ferromagnetic order at 0 K.", "The remaining notes are on the crystal's structure and ground state.", "The crystal's relaxation began in space group P312 with 9 atoms in the primitive cell, and didn't keep that symmetry.", "The magnetic order is undecided, since the lowest states are too close to rank with confidence.", "The ground state leaves out spin–orbit coupling, which is strong on Ru, and can change or remove the moments, and with them the order and any gap."]}, "run_times": {"this_property": ["Our DFT code, r²SCAN single point, 255 runs (spin-polarised): from 27 s (18 atoms, 192 k-points) to 4.8 min (36 atoms, 96 k-points) on 16 vCPUs, summing to 6.1 h.", "phonopy, phonon spectrum and thermal properties from given force constants (18 atoms): 2 s on 4 vCPUs (AMD EPYC).", "phonopy, phonon density of states from given force constants (18 atoms): 2 s on 4 vCPUs (AMD EPYC).", "phonopy, phonon dispersion from given force constants (18 atoms): 1 s on 4 vCPUs (AMD EPYC).", "Together these used 98 vCPU-hours."]}}